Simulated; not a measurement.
{"formula": "Na3AlF6", "space_group": "P2_1/c", "property": "the electronic and static permittivities, Born charges and optical vibrations at Γ", "method": {"name": "the dielectric response, starting from the crystal as relaxed in B3LYP", "program": "our DFT code", "run_in": "B3LYP", "as_run": ["Our DFT code calculated the response to a field and the vibrations at Γ by perturbation theory in B3LYP, for the relaxed crystal. The force constants come from a coarser k-mesh than usual, and are corrected by the change that r²SCAN shows between the two."], "by_quantity": ["birefringence: B3LYP, of the electrons alone, at long wavelengths; in size", "refractive index: B3LYP, of the electrons alone, at long wavelengths"], "in_general": "Perturbation theory gives the electronic permittivity and, except in most magnets, the Born charges. Where it can't take the ground state's functional, another stands in. Harmonic vibrations give the ions' part. Against measurements, r²SCAN's electronic permittivity was typically 5% off (HSE06's 2%), at worst 31% high or 66% low, and the top frequency 3%. Across 120 crystals, r²SCAN's static permittivity was typically 4% off below 20, and 21% above. Our DFT code gives the electrons' response and force constants. A repeat uses VASP. Our own scripts take slopes where runs give only forces or Berry phases, impose symmetry and sum rules, find the modes, and apply Gonze and Lee's formulas."}, "notes": ["Our DFT code calculated the response to a field and the vibrations at Γ by perturbation theory in B3LYP, for the relaxed crystal. The force constants come from a coarser k-mesh than usual, and are corrected by the change that r²SCAN shows between the two."], "structure": {"cell": {"a": 5.426, "b": 5.631, "c": 9.506, "beta": 124.61}, "sites": [["Na", "2a", 0, 0, 0], ["Na", "4e", 0.2297, 0.0536, 0.7457], ["Al", "2d", 0.5, 0, 0.5], ["F", "4e", 0.1803, 0.1753, 0.452], ["F", "4e", 0.2674, 0.7331, 0.4317], ["F", "4e", 0.3919, 0.0503, 0.2823]], "relaxed_in": "B3LYP", "starting_structure": "a measured one from the Crystallography Open Database"}, "values": {"electronic_permittivity": 1.8, "static_permittivity": 7.1, "refractive_index": 1.341, "birefringence": 0.002, "lowest_optical_vibration_at_Γ_in_cm⁻¹": 71, "highest_vibration_at_Γ_without_the_longitudinal_shift_in_cm⁻¹": 606, "highest_vibration_at_Γ_with_the_longitudinal_shift_in_cm⁻¹": 666}, "notes_on_the_results": {"notes": ["Electronic permittivity ε∞, with the ions held: 1.80 along b, and from 1.80 to 1.80 in the plane of a and c, with a mean of 1.80. Well below the gap and above the vibrations, the mean gives a refractive index of 1.341, and the birefringence is 0.002.", "Born charges in e, as means over directions: Na1 +1.06, Na2 +1.07, Al +2.72, F1 −0.99 (principal values −1.24, −0.87 and −0.85), F2 −0.99 (principal values −1.27, −0.87 and −0.84), F3 −0.98 (principal values −1.25, −0.88 and −0.83).", "Static permittivity, with the ions free and the cell held: 5.70 along b, and from 5.62 to 9.85 in the plane of a and c, with a mean of 7.06. Of the 5.26 that the ions add to the mean, 1.54 comes from the vibration at 83 cm⁻¹ (kinetic energy 64% F, 25% Na and 11% Al), 0.67 from that at 169 cm⁻¹ (50% Na and 47% F) and 0.48 from that at 150 cm⁻¹ (64% Na and 27% F). The polar vibrations' mean frequency, weighted by what each adds and taken over inverse squares, is 124 cm⁻¹.", "Optical vibrations at Γ, without the longitudinal shift, run from 71 to 606 cm⁻¹, and number 57. The lowest one's kinetic energy is 76% F and 24% Na, and the highest one's 65% Al and 34% F. With the field that a long polar wave brings, the highest frequency in any direction is 666 cm⁻¹, and that vibration's kinetic energy is 60% Al and 38% F."]}, "run_times": {"this_calculation": ["Our DFT code, B3LYP DFPT Γ-point phonons with their ground state (20 atoms, 18 k-points): 14 min on 16 vCPUs (AMD EPYC).", "Our DFT code, r²SCAN DFPT Γ-point phonons with their ground state, 2 runs (20 atoms): 2.9 min (36 k-points) and 3.3 min (18 k-points) on 16 vCPUs.", "Our DFT code, B3LYP single point (20 atoms, 12 k-points): 17 s on 16 vCPUs (AMD EPYC).", "Our DFT code, B3LYP DFPT permittivity and Born charges with their ground state (20 atoms, 12 k-points): 1.8 min on 16 vCPUs (AMD EPYC).", "Together these used 5.9 vCPU-hours."]}}